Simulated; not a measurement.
{"formula": "Ca2Cu6Ge5", "space_group": "I4/mmm", "property": "plasma frequency and Fermi velocity", "method": {"name": "r²SCAN", "program": "The DFT code and BoltzTraP2 26.3.1", "known_error": "In our tests on 28 metals, its plasma frequencies missed the measured ones by 13% in the median and were mostly too high, most of all in the magnets Fe and FeSn, at 1.7 and 2.6 times the measured."}, "notes": ["BoltzTraP2 interpolated the bands from 641 irreducible k-points. The sums over the Fermi surface are at 300 K, without spin–orbit coupling. The plasma frequency is Drude's, unscreened. All electrons are taken to have one mean free path λ, which isn't calculated. Correlations that make electrons heavier are left out."], "values": {"plasma_frequency_eV": 5.26, "rms_fermi_velocity_1e5_m_per_s": 7.29, "resistivity_times_mean_free_path_1e-16_ohm_m2": 13.6, "lowest_plasma_frequency_eV": 4.41, "highest_plasma_frequency_eV": 5.63, "resistivity_times_mean_free_path_along_best_axis_1e-16_ohm_m2": 11.9, "resistivity_times_mean_free_path_along_worst_axis_1e-16_ohm_m2": 19.0}, "structure": {"cell": {"a": 4.116, "c": 25.559}, "sites": [["Ca", "4e", 0, 0, 0.1514], ["Cu", "4d", 0, 0.5, 0.25], ["Cu", "8g", 0, 0.5, 0.0523], ["Ge", "2a", 0, 0, 0], ["Ge", "4e", 0, 0, 0.3011], ["Ge", "4e", 0, 0, 0.3976]], "relaxed_in": "r²SCAN", "starting_structure": "a calculated one from the Open Quantum Materials Database"}, "ground_state": {"method": "r²SCAN", "program": "dft", "energy_above_hull_meV_per_atom": 32, "magnetic_order": "none"}, "notes_on_the_results": {"notes": ["The plasma frequency is 5.63 eV in the ab plane and 4.41 along c, with a root mean square of 5.26. On their own k-mesh, these sums have 0.33 states per eV and atom at the Fermi level.", "The resistivity times λ is 11.9 × 10⁻¹⁶ Ω m² in the ab plane and 19.0 along c, with a harmonic mean of 13.6."]}, "run_times": {"this_property": ["r²SCAN single point with band energies (13 atoms, 200 k-points, bands at 45 k-points): 51 s on 4 vCPUs (Intel Xeon).", "r²SCAN single point with band energies, 6 runs (13 atoms, 200 k-points): from 8 s (bands at 106 k-points) to 22 s (bands at 245 k-points) on 16 vCPUs, summing to 1.7 min.", "BoltzTraP2, band interpolation and Boltzmann transport, 4 runs (13 atoms, 7 bands): from 5 s (45 irreducible k-points) to 13 s (641 irreducible k-points) on 4 vCPUs (AMD EPYC), summing to 35 s.", "Together these used 33 vCPU-minutes."]}}